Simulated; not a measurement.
{"formula": "Ti2Ru", "space_group": "Cmcm", "property": "relaxed structure and formation energy", "method": {"name": "r²SCAN", "program": "dft", "known_error": "On alloys and other crystals with few anions or none in our tests, it missed measured formation enthalpies by 0.05 eV per atom and volumes by 1.5% on average. Its competing phases and elements may have used any of our builds. Put on one zero, their energies agreed within 0.13 meV per atom in nine of ten, but about one magnetic run in fifty ended in another state."}, "notes": ["A learned potential took the relaxation's first steps, and DFT finished it. No distortion of lower symmetry was looked for, except any that an order of spins or orbitals brings, so the crystal may be unstable against one.", "The hull is built from a list of measured and predicted phases of these elements, in the same method. Most of those were relaxed by a learned potential and then loosely by DFT, which in a few left the potential's cell as it was.", "In our tests the cohesive energies of 22 transition metals missed by 0.4 eV per atom on average, and a compound carries its elements' errors in proportion.", "The states at the Fermi level are averaged over about 0.1 eV.", "A label such as Ti1 counts that element's sites, in the structure's order.", "The formation energy is relative to ω-Ti (lower in r²SCAN than its usual form) and hcp Ru."], "structure": {"cell": {"a": 3.091, "b": 13.306, "c": 4.43}, "sites": [["Ti", "4c", 0, 0.08, 0.25], ["Ti", "4c", 0, 0.7637, 0.25], ["Ru", "4c", 0, 0.4191, 0.25]], "relaxed_in": "r²SCAN", "before_relaxation": {"source": "a calculated one from the Open Quantum Materials Database", "space_group": "Cmcm", "cell": {"a": 3.084, "b": 13.315, "c": 4.426}, "sites": [["Ti", "4c", 0, 0.0801, 0.25], ["Ti", "4c", 0, 0.7618, 0.25], ["Ru", "4c", 0, 0.4187, 0.25]]}}, "values": {"formation_energy_eV_per_atom": -0.574, "energy_above_hull_meV_per_atom": 1, "cohesive_energy_eV_per_atom": 5.8, "band_gap_eV": 0.0, "states_at_fermi_level_per_eV_per_atom": 0.73, "unenhanced_sommerfeld_coefficient_mJ_per_K2_per_mol_of_atoms": 1.73, "density_g_per_cm3": 7.17, "volume_Å3_per_atom": 15.18, "magnetic_order": "none", "dimensions_of_bonding": 3, "is_polar": false, "nearest_neighbours_Å": {"Ti–Ru": 2.58}, "neighbours": {"Ti1": "6 Ru (2 at 2.64 and 4 at 2.70 Å) and 8 Ti at 2.89 to 3.09 Å", "Ti2": "4 Ru (2 at 2.58 and 2 at 3.29 Å) and 10 Ti at 2.73 to 3.09 Å", "Ru": "10 Ti (8 at 2.58 to 2.70 and 2 at 3.29 Å) and 4 Ru at 3.09 Å"}, "lowest_mixture_of_other_formulas": [{"formula": "Ti3Ru2", "space_group": "I4/mmm", "share_of_atoms": 0.667, "formation_energy_eV_per_atom": -0.688, "structure_is_from": "our own calculations"}, {"formula": "Ti4Ru", "space_group": "R-3m", "share_of_atoms": 0.333, "formation_energy_eV_per_atom": -0.348, "structure_is_by_analogy": true}], "energy_above_that_mixture_meV_per_atom": 1}, "notes_on_the_results": {"notes": ["Another structure of this formula, one from Alexandria in space group I4/mmm, lies 18 meV per atom above the crystal.", "The relaxed crystal is itself among the listed phases, one from OQMD.", "No lower state came from starting with parallel or opposed spins."]}, "run_times": {"relaxation_and_ground_state": ["The learned potential PET-MAD, first guess at the structure, which DFT may not use (6 atoms): 11 s on 4 vCPUs (AMD EPYC).", "r²SCAN single point, 10 runs: from 8 s (6 atoms, 400 k-points, light settings) to 29 s (12 atoms, 200 k-points, spin-polarised, light settings) on 4 vCPUs (AMD EPYC), summing to 2.4 min.", "r²SCAN single point, 3 runs (12 atoms, spin-polarised, light settings): from 12 s (200 k-points) to 26 s (192 k-points) on 16 vCPUs (AMD EPYC), summing to 51 s.", "r²SCAN relaxation (6 atoms, 450 k-points, 6 steps): 21 s on 4 vCPUs (AMD EPYC).", "r²SCAN relaxation (6 atoms, 972 k-points, 4 steps): 9 s on 16 vCPUs (AMD EPYC).", "r²SCAN single point with band energies (6 atoms, 560 k-points, bands at 375 k-points): 11 s on 16 vCPUs (Intel Xeon).", "Together these used 31 vCPU-minutes."]}}